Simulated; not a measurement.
{"property": "energy of a planar fault", "host": "ZnO", "host_structure": "wurtzite", "fault": "I1 stacking fault on (0 0 0 1)", "condition": "10×10²⁰ free holes per cm³", "series": ["The I1 stacking fault on (0 0 0 1) in wurtzite ZnO, by free carriers"], "definition": "The energy is the excess over the perfect crystal, for each unit of the fault's area. The carriers have a uniform background of opposite charge in place of dopants, in the neutral crystal's lattice. The smearing weakens their binding, and a deep level can draw only on the carriers of this short cell.", "method": "r²SCAN, with plane waves and PAW, in a periodic cell of 38 atoms with no vacuum, and one fault in its 50 Å. The stacking defines the structure, so none was searched for. The atoms and the cell relaxed along the normal, keeping the threefold symmetry. The plane waves faded out smoothly about a cutoff of 540 eV, with Gaussian smearing of 0.1 eV, and energies are taken to zero width. It was relaxed on 16×16×1 (generalised) k-points, and its energy is on 31×31×2 (generalised). The DFT code's search for lower electronic states ran on each final structure, and included magnetic ones. HSE06, PBEsol and LDA repeated it as single points on r²SCAN's structures, at 510, 510 and 510 eV. The structures were scaled by 0.999 for PBEsol and 0.986 for LDA, which brings the pure host to that functional's own volume. HSE06 took the coarser mesh, and its energies add r²SCAN's change from that to the finer one. There is no spin–orbit coupling, and no vibration or temperature. Neighbours are listed out to 2.40 Å, or to 1.22 times the nearest one's distance if that is more.", "known_errors": "Against measured intrinsic, I2 and single Shockley faults in 20 semiconductors, the median error was 10% (6 mJ/m²) in r²SCAN, 11% in HSE06, 18% in PBEsol and 29% in LDA. r²SCAN missed by a factor of 1.7 to 4.6 in ZnO, where it was low, and in GaN, InN, BeO, ZnS and ZnSe, where it was high. Other stackings' energies weren't checked. Cells half as long again moved 14 faults' energies by 1.2 mJ/m² (0.5%) on average, and at most by 9 (2.5%). The effect of strain or of carriers hasn't been checked against measurements.", "fault_energy_mJ_per_m2": {"r2SCAN": 33.8, "HSE06": 40.4, "PBEsol": 26.5, "LDA": 25.5}, "agreement": "The methods agree on the sign. They span 14.9, or 47% of their mean size.", "at_the_fault_r2SCAN": {"energy_for_each_cell_of_the_plane_meV": 19.1, "area_of_that_cell_ang2": 9.07, "on_the_coarser_mesh_mJ_per_m2": 33.9, "expansion_along_the_normal_ang": 0.012, "layers_by_cubic_or_hexagonal_stacking": "hhhhhhhhhchhhhhhhhh", "nearest_inequivalent_atoms": [{"element": "O", "height_ang": -4.23, "stacking": "hexagonal", "neighbours_ang": "3 Zn at 1.971, 1 Zn at 1.978", "bader_charge_e": -1.28}, {"element": "Zn", "height_ang": -3.6, "stacking": "hexagonal", "neighbours_ang": "3 O at 1.971, 1 O at 1.977", "bader_charge_e": 1.3}, {"element": "O", "height_ang": -1.62, "stacking": "hexagonal", "neighbours_ang": "3 Zn at 1.972, 1 Zn at 1.977", "bader_charge_e": -1.27}, {"element": "Zn", "height_ang": -0.99, "stacking": "cubic", "neighbours_ang": "3 O at 1.972, 1 O at 1.981", "bader_charge_e": 1.3}, {"element": "O", "height_ang": 0.99, "stacking": "cubic", "neighbours_ang": "3 Zn at 1.972, 1 Zn at 1.981", "bader_charge_e": -1.27}, {"element": "Zn", "height_ang": 1.62, "stacking": "hexagonal", "neighbours_ang": "3 O at 1.972, 1 O at 1.977", "bader_charge_e": 1.3}, {"element": "O", "height_ang": 3.6, "stacking": "hexagonal", "neighbours_ang": "3 Zn at 1.971, 1 Zn at 1.977", "bader_charge_e": -1.28}, {"element": "Zn", "height_ang": 4.23, "stacking": "hexagonal", "neighbours_ang": "3 O at 1.971, 1 O at 1.978", "bader_charge_e": 1.3}]}, "perfect_crystal_r2SCAN": {"space_group": "P6_3mc (186)", "unstrained_cell_to_which_the_indices_refer": {"a_ang": 3.236, "b_ang": 3.236, "c_ang": 5.212, "alpha": 90.0, "beta": 90.0, "gamma": 120.0}, "bulk_modulus_at_fixed_shape_and_sites_GPa": 150, "unstrained_gap_eV": 1.26, "atoms": [{"element": "O", "neighbours_ang": "3 Zn at 1.970, 1 Zn at 1.979", "bader_charge_e": -1.28}, {"element": "Zn", "neighbours_ang": "3 O at 1.970, 1 O at 1.979", "bader_charge_e": 1.3}]}, "structure_r2SCAN": {"space_group": "R3m (160)", "cell_ang": [[3.236, 0.0, 0.0], [1.618, 2.802, 0.0], [-1.618, 0.934, 49.522]], "atoms_ang": ["Zn 0.000 0.000 -0.006", "O 1.618 2.802 1.973", "Zn 1.618 0.934 2.600", "O 1.618 0.934 4.579", "Zn 1.618 2.802 5.206", "O 1.618 2.802 7.185", "Zn 1.618 0.934 7.812", "O 1.618 0.934 9.791", "Zn 1.618 2.802 10.417", "O 1.618 2.802 12.397", "Zn 1.618 0.934 13.023", "O 1.618 0.934 15.002", "Zn 1.618 2.802 15.629", "O 1.618 2.802 17.608", "Zn 1.618 0.934 18.235", "O 1.618 0.934 20.214", "Zn 1.618 2.802 20.843", "O 1.618 2.802 22.820", "Zn 1.618 0.934 23.452", "O 1.618 0.934 25.433", "Zn 0.000 1.868 26.064", "O 0.000 1.868 28.042", "Zn 1.618 0.934 28.670", "O 1.618 0.934 30.648", "Zn 0.000 1.868 31.276", "O 0.000 1.868 33.255", "Zn 1.618 0.934 33.882", "O 1.618 0.934 35.861", "Zn 0.000 1.868 36.487", "O 0.000 1.868 38.466", "Zn 1.618 0.934 39.093", "O 1.618 0.934 41.072", "Zn 0.000 1.868 41.699", "O 0.000 1.868 43.678", "Zn 1.618 0.934 44.305", "O 1.618 0.934 46.284", "Zn 0.000 1.868 46.911", "O 0.000 1.868 48.890"]}, "notes_on_the_results": {"doubts": ["In HSE06 the DFT code warned of excitonic_instability. That is a numerical caution on a cell with little or no gap, and not a finding."]}, "run_times": ["r²SCAN relaxation of the perfect crystal, in the DFT code (4 atoms): 13 s on 8 vCPUs (AMD EPYC).", "r²SCAN relaxation of a fault, with single points of it and of the perfect crystal, in the DFT code (38 atoms): 720 s on 16 vCPUs (Intel Xeon).", "HSE06 single points on r²SCAN's structures, in the DFT code (38 atoms): 1,577 s on 32 vCPUs (Intel Xeon).", "PBEsol search for the perfect crystal's volume, in the DFT code (4 atoms): 4 s on 8 vCPUs (AMD EPYC).", "PBEsol single points on r²SCAN's structures, in the DFT code (38 atoms): 539 s on 32 vCPUs (Intel Xeon).", "LDA search for the perfect crystal's volume, in the DFT code (4 atoms): 6 s on 8 vCPUs (AMD EPYC).", "LDA single points on r²SCAN's structures, in the DFT code (38 atoms): 389 s on 32 vCPUs (Intel Xeon)."]}